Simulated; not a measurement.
{"formula": "Sr12MgGa6", "space_group": "Im-3", "property": "a calculation that gave no result", "of": {"calculation": "magnetocrystalline anisotropy", "settings": {"functional": "r2SCAN", "self-consistent": false}}, "method": {"name": "magnetocrystalline anisotropy, for the crystal as relaxed in r²SCAN", "program": "dft"}, "caution": "The crystal's structure or ground state is in some doubt; see the notes after the results.", "structure": {"cell": {"a": 11.415}, "sites": [["Sr", "24g", 0, 0.1871, 0.3071], ["Mg", "2a", 0, 0, 0], ["Ga", "12e", 0.1082, 0, 0.5]], "relaxed_in": "r²SCAN", "starting_structure": "a calculated one from the Alexandria database"}, "ground_state": {"method": "r²SCAN", "program": "dft", "energy_above_hull_meV_per_atom": 69, "magnetic_order": "ferrimagnetic"}, "notes_on_the_results": {"notes": ["It gave no orbital moments. Spin–orbit coupling is added to the collinear state by second variation. In r²SCAN the spin moments within atomic spheres are Mg −0.43 μB. The crystal and its order are cubic, so to second order in the coupling no direction is favoured. The fourth-order constant that is left isn't calculated. In a metal it is usually some hundredths of a MJ/m³, but can be much more where an atom has a large orbital moment. Orbital moments within atomic spheres are all under 0.002 μB. The finest k-mesh has 64 points, with 388 empty bands and a smearing of 0.1 eV.", "The remaining notes are on the crystal's structure and ground state.", "DFT often gives a metal weak moments that the real one lacks, so this one's may not be real."]}, "run_times": {"this_calculation": ["r²SCAN single point with force-theorem magnetic anisotropy, stopped by an error (19 atoms, 4×4×4 k-mesh, spin-polarised): 2.1 min on 16 vCPUs (Intel Xeon).", "r²SCAN single point with force-theorem magnetic anisotropy (19 atoms, 4×4×4 k-mesh, spin-polarised): 4.7 min on 16 vCPUs (Intel Xeon).", "Together these used 1.8 vCPU-hours."]}}